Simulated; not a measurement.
{"formula": "La6RhAu2", "space_group": "P2_1/c", "property": "plasma frequency and Fermi velocity", "method": {"name": "r²SCAN", "program": "The DFT code and BoltzTraP2 26.3.1", "known_error": "In our tests on 28 metals, its plasma frequencies missed the measured ones by 13% in the median and were mostly too high, most of all in the magnets Fe and FeSn, at 1.7 and 2.6 times the measured."}, "notes": ["BoltzTraP2 interpolated the bands from 5844 irreducible k-points. The sums over the Fermi surface are at 300 K, without spin–orbit coupling. The plasma frequency is Drude's, unscreened. All electrons are taken to have one mean free path λ, which isn't calculated. Correlations that make electrons heavier are left out.", "These are the figures of the magnetic order that is given, and can change much with that order."], "caution": "The crystal's structure or ground state is in some doubt; see the notes after the results.", "values": {"plasma_frequency_eV": 1.64, "rms_fermi_velocity_1e5_m_per_s": 1.82, "resistivity_times_mean_free_path_1e-16_ohm_m2": 36.5, "lowest_plasma_frequency_eV": 1.59, "highest_plasma_frequency_eV": 1.71, "resistivity_times_mean_free_path_along_best_axis_1e-16_ohm_m2": 34.7, "resistivity_times_mean_free_path_along_worst_axis_1e-16_ohm_m2": 38.8, "spin_polarisation_of_current_percent": 5}, "structure": {"cell": {"a": 7.121, "b": 7.597, "c": 12.455, "beta": 120.36}, "sites": [["La", "4e", 0.1098, 0.0337, 0.2546], ["La", "4e", 0.2453, 0.6806, 0.0693], ["La", "4e", 0.3744, 0.1937, 0.0629], ["Rh", "2a", 0, 0, 0], ["Au", "4e", 0.3253, 0.1044, 0.7729]], "relaxed_in": "r²SCAN", "starting_structure": "a calculated one from the Alexandria database"}, "ground_state": {"method": "r²SCAN", "program": "dft", "energy_above_hull_meV_per_atom": 40, "magnetic_order": "ferromagnetic", "kind_of_order_is_decided_in_this_method": false}, "notes_on_the_results": {"notes": ["The plasma frequency is 1.71 eV at 8° from the normal to the ab plane, 1.61 at 8° from a and 1.59 along b, with a root mean square of 1.64.", "The resistivity times λ is 34.7 × 10⁻¹⁶ Ω m² at 12° from the normal to the ab plane, 36.4 along b and 38.8 at 12° from a, with a harmonic mean of 36.5.", "The mean plasma frequency is 1.19 eV for the majority spin and 1.13 eV for the minority spin, which add in squares. In these sums the two spins have 0.49 and 0.51 states per eV and atom, with root-mean-square velocities of 1.89 and 1.75 × 10⁵ m/s. With one relaxation time, the current's spin polarisation is 5%, in favour of the majority spin.", "The remaining notes are on the crystal's structure and ground state.", "The magnetic order is undecided, since the lowest states are too close to rank with confidence. DFT often gives a metal weak moments that the real one lacks, so this one's may not be real."]}, "run_times": {"this_property": ["r²SCAN single point with band energies, 27 runs (18 atoms, 168 k-points, spin-polarised): from 3.0 min (bands at 408 k-points) to 13 min (bands at 409 k-points) on 16 vCPUs, summing to 3.2 h.", "BoltzTraP2, band interpolation and Boltzmann transport, 5 runs (18 atoms): from 3 s (29 bands, 111 irreducible k-points) to 20 s (29 bands, 2,042 irreducible k-points) on 4 vCPUs (AMD EPYC), summing to 42 s.", "BoltzTraP2, band interpolation and Boltzmann transport (18 atoms, 29 bands, 5,844 irreducible k-points): 98 s on 32 vCPUs (AMD EPYC).", "Together these used 52 vCPU-hours."]}}